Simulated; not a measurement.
{"formula": "NpO2(IO3)", "space_group": "Pna2_1", "property": "Bader charges", "method": {"name": "r²SCAN, with Bader's analysis of the density", "program": "our DFT code", "known_error": "In our tests on over 100 crystals, our DFT code's and VASP's mean charges of an element differed by 0.01 e in the median, and by about 0.3 e at most, in perchlorates, where our DFT code's match a calculation with all the electrons."}, "notes": ["Sites are numbered by element in the order of the structure's list, and are given only where an element's atoms differ by 0.05 e or more.", "A Bader charge is not an oxidation state: in a salt it's usually smaller, and in an alloy it also counts how the atoms share the space.", "Our own script averages the atoms' charges, and gives any maximum of the density on a bond between two like atoms of a non-metal or metalloid to those atoms.", "The values leave out spin–orbit coupling.", "The remaining notes are on the crystal's structure and ground state.", "A partly filled 5f shell has several states in r²SCAN, and a calculation can end in one that is up to 0.1 eV per atom above the lowest, with another gap and another ranking of the magnetic orders.", "The ground state's moments on neptunium are the spins alone, without the orbital moments that spin–orbit coupling brings. The real moments on neptunium, and their order, may be quite different, or they may vanish.", "r²SCAN puts the filled 5f levels of neptunium too high and the empty ones too low, so the real gap may be much wider than r²SCAN's, as it was by 1.5 to 2 eV in our tests of three dioxides.", "With spin–orbit coupling a gap in r²SCAN is usually too narrow, so it needn't be nearer the real one than the gap without.", "r²SCAN can choose the wrong magnetic order, or give one to a crystal that really has none."], "caution": "The crystal's structure or ground state is in some doubt; see the notes after the results.", "structure": {"cell": {"a": 13.911, "b": 6.029, "c": 5.582}, "sites": [["Np", "4a", 0.0296, 0.249, 0], ["I", "4a", 0.2184, 0.509, 0.491], ["O", "4a", 0.0126, 1.0062, 0.1931], ["O", "4a", 0.0459, 0.49, 0.7896], ["O", "4a", 0.141, 0.7395, 0.4189], ["O", "4a", 0.1739, 0.3133, 0.2701], ["O", "4a", 0.176, 0.1012, 0.83]], "relaxed_in": "r²SCAN", "starting_structure": "a measured one from the Crystallography Open Database"}, "values": {"mean_charges_e": {"Np": 2.75, "I": 2.69, "O": -1.09}, "charges_of_unlike_sites_e": {"O1": -0.97, "O2": -1.05, "O3": -1.12, "O4": -1.16, "O5": -1.13}, "mean_basin_volumes_Å3": {"Np": 15.8, "I": 18.6, "O": 16.3}}, "ground_state": {"method": "r²SCAN", "program": "our DFT code", "energy_above_hull_meV_per_atom": 2, "magnetic_order": "ferromagnetic", "kind_of_order_is_decided_in_this_method": false}, "notes_on_the_results": {"notes": ["The remaining notes are on the crystal's structure and ground state.", "The magnetic order is undecided, since the lowest states are too close to rank with confidence."]}, "run_times": {"this_property": ["Our DFT code, r²SCAN single point with Bader charges (28 atoms, 80 k-points, spin-polarised): 2.9 min on 16 vCPUs (AMD EPYC)."]}}